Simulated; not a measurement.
{"formula": "MnPt5Ag2", "space_group": "I4/mmm", "property": "Bader charges", "method": {"name": "r²SCAN, with Bader's analysis of the density", "program": "our DFT code", "known_error": "In our tests on over 100 crystals, our DFT code's and VASP's mean charges of an element differed by 0.01 e in the median, and by about 0.3 e at most, in perchlorates, where our DFT code's match a calculation with all the electrons."}, "notes": ["Sites are numbered by element in the order of the structure's list, and are given only where an element's atoms differ by 0.05 e or more.", "A Bader charge is not an oxidation state: in a salt it's usually smaller, and in an alloy it also counts how the atoms share the space.", "Our own script averages the atoms' charges, and gives any maximum of the density on a bond between two like atoms of a non-metal or metalloid to those atoms.", "Electrons between the atoms, as in an electride, count as an atom's unless the density has a maximum there.", "The values leave out spin–orbit coupling.", "The remaining notes are on the crystal's structure and ground state.", "A non-collinear magnetic order, of which none was calculated, may be lower.", "r²SCAN can give a metal moments that are too large, or that the real one lacks, and can choose the wrong order."], "caution": "The crystal's structure or ground state is in some doubt; see the notes after the results.", "values": {"mean_charges_e": {"Mn": 1.14, "Pt": -0.32, "Ag": 0.23}, "charges_of_unlike_sites_e": {"Pt1": -0.26, "Pt2": -0.33}, "mean_basin_volumes_Å3": {"Mn": 9.5, "Pt": 17.1, "Ag": 14.8}}, "structure": {"cell": {"a": 3.946, "c": 16.026}, "sites": [["Mn", "2a", 0, 0, 0], ["Pt", "2b", 0, 0, 0.5], ["Pt", "8g", 0, 0.5, 0.1187], ["Ag", "4e", 0, 0, 0.2507]], "relaxed_in": "r²SCAN", "starting_structure": "a calculated one from the Alexandria database"}, "ground_state": {"method": "r²SCAN", "program": "our DFT code", "energy_above_hull_meV_per_atom": 52, "magnetic_order": "ferromagnetic", "kind_of_order_is_decided_in_this_method": false}, "notes_on_the_results": {"notes": ["The remaining notes are on the crystal's structure and ground state.", "The magnetic order is undecided, since the lowest states are too close to rank with confidence."]}, "run_times": {"this_property": ["Our DFT code, r²SCAN single point with Bader charges (8 atoms, 1,152 k-points, spin-polarised): 27 s on 16 vCPUs (AMD EPYC)."]}}